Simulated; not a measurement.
{"formula": "Ra2EuUO6", "space_group": "P2_1/c", "property": "Bader charges", "method": {"name": "r²SCAN, with Bader's analysis of the density", "program": "our DFT code", "known_error": "In our tests on over 100 crystals, our DFT code's and VASP's mean charges of an element differed by 0.01 e in the median, and by about 0.3 e at most, in perchlorates, where our DFT code's match a calculation with all the electrons."}, "notes": ["A Bader charge is not an oxidation state: in a salt it's usually smaller, and in an alloy it also counts how the atoms share the space.", "Our own script averages the atoms' charges, and gives any maximum of the density on a bond between two like atoms of a non-metal or metalloid to those atoms.", "Electrons between the atoms, as in an electride, count as an atom's unless the density has a maximum there.", "The values leave out spin–orbit coupling.", "The remaining notes are on the crystal's structure and ground state.", "The crystal's structure is within 0.1 Å of space group C2/m.", "Nearly all the compounds of Ra from which the hull is built are copies of like elements' compounds, so a missing competing phase is likelier than usual.", "r²SCAN can make the volume of a compound of divalent Eu 5% too small. It also binds trivalent Eu too weakly, by about 0.6 eV for each Eu atom beyond its usual error, in our test against measurement.", "A partly filled 5f shell has several states in r²SCAN, and a calculation can end in one that is up to 0.1 eV per atom above the lowest, with another gap and another ranking of the magnetic orders.", "The ground state's moments on uranium are the spins alone, without the orbital moments that spin–orbit coupling brings. The real moments on uranium, and their order, may be quite different, or they may vanish.", "r²SCAN can give a metal moments that are too large, or that the real one lacks, and can choose the wrong order."], "caution": "The crystal's structure or ground state is in some doubt; see the notes after the results.", "values": {"mean_charges_e": {"Ra": 1.61, "Eu": 1.92, "U": 2.8, "O": -1.32}, "mean_basin_volumes_Å3": {"Ra": 27.4, "Eu": 15.7, "U": 14.6, "O": 15.1}}, "structure": {"cell": {"a": 6.332, "b": 6.268, "c": 10.877, "beta": 125.44}, "sites": [["Ra", "4e", 0.2546, 0.0039, 0.7506], ["Eu", "2a", 0, 0, 0], ["U", "2d", 0.5, 0, 0.5], ["O", "4e", 0.2033, 0.0047, 0.2635], ["O", "4e", 0.2909, 0.7338, 0.0315], ["O", "4e", 0.3026, 0.2563, 0.0339]], "relaxed_in": "r²SCAN", "starting_structure": "a guess, made by putting other elements into another crystal's structure, with its cell estimated from like compounds, by learned potentials and a fit to DFT's volumes"}, "ground_state": {"method": "r²SCAN", "program": "our DFT code", "energy_above_hull_meV_per_atom": 0, "magnetic_order": "ferromagnetic", "kind_of_order_is_decided_in_this_method": false}, "notes_on_the_results": {"notes": ["The remaining notes are on the crystal's structure and ground state.", "One compound that might be among its lowest competing phases, Ra₁₇U₁₁O₄₂ (structure by analogy, space group P-1, with 70 atoms in its primitive cell), went uncalculated, so the energy above the hull may be too low.", "Its Eu has a moment of about 6 μB, which marks it as trivalent, or nearly so. The real trivalent ion has no moment in its ground state, since its orbital moment, which is left out here, cancels its spin. r²SCAN also puts its one empty majority-spin 4f level at or just above the Fermi level, which closes any real gap or makes it far too narrow.", "The magnetic order is undecided, since the lowest states are too close to rank with confidence.", "r²SCAN puts europium's filled 4f states too high, which often closes a gap, and then makes its magnetic order unreliable. In that functional the crystal's electrons nearly fill whole bands, so the real one may well be a semiconductor. r²SCAN puts the filled 5f levels of uranium too high and the empty ones too low, which can close a gap, and then makes its magnetic order unreliable. Such salts are usually insulators, so the real crystal may well have a gap."]}, "run_times": {"this_property": ["Our DFT code, r²SCAN single point with Bader charges (20 atoms, 240 k-points, spin-polarised): 14 min on 32 vCPUs (Intel Xeon)."]}}